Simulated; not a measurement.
{"formula": "TlCuZrS3", "space_group": "Cmcm", "property": "Raman spectrum", "method": {"name": "harmonic modes at Γ, from force constants, Born charges and Raman tensors by perturbation theory in r²SCAN, with Placzek's formula for a powder's areas at 532 nm and 300 K, off resonance", "program": "The DFT code, with our own scripts for the modes, their symmetries and their areas", "known_error": "In our tests on 40 insulators, half of 110 measured Raman lines were met within 1.4%, and nine in ten within 7%; the line of largest area was the one that is measured strongest in 8 of 10 crystals (whose spectra we took from memory), and no efficiency was set against a measured one."}, "notes": ["Strongest means of largest area. Widths aren't calculated, and a narrow line may stand taller.", "Only a few kinds of bond are examined in naming a mode's motion, so it may also stretch others.", "The vibrations are calculated without spin–orbit coupling, which can shift them with such heavy atoms.", "The remaining notes are on the crystal's structure and ground state.", "r²SCAN puts Cu's and Ag's filled d levels too high, so such a compound's gap is typically 0.6 to 1.1 eV too narrow, and can close."], "caution": "Some of these results are doubtful; see the notes after them.", "values": {"lines_allowed_by_symmetry": 15, "strongest_line_cm-1": 318, "strongest_line_percent_of_area": 24, "strongest_line_efficiency_1e-9_per_cm_per_sr": 1700, "total_efficiency_1e-9_per_cm_per_sr": 6800, "lines": [{"frequency_cm-1": 30, "symmetry": "B1g", "area_percent_of_strongest": null, "kinetic_energy_and_motion": "Tl 99%"}, {"frequency_cm-1": 41, "symmetry": "B3g", "area_percent_of_strongest": null, "kinetic_energy_and_motion": "Tl 100%"}, {"frequency_cm-1": 42, "symmetry": "Ag", "area_percent_of_strongest": null, "kinetic_energy_and_motion": "Tl 97%"}, {"frequency_cm-1": 83, "symmetry": "B1g", "area_percent_of_strongest": 7, "kinetic_energy_and_motion": "Cu 87%"}, {"frequency_cm-1": 85, "symmetry": "Ag", "area_percent_of_strongest": 62, "kinetic_energy_and_motion": "Cu 69%, S 28%"}, {"frequency_cm-1": 119, "symmetry": "B3g", "area_percent_of_strongest": 32, "kinetic_energy_and_motion": "Cu 76%, S 24%"}, {"frequency_cm-1": 220, "symmetry": "B1g", "area_percent_of_strongest": 13, "kinetic_energy_and_motion": "S 97%"}, {"frequency_cm-1": 225, "symmetry": "B2g", "area_percent_of_strongest": "<1", "kinetic_energy_and_motion": "S 100%"}, {"frequency_cm-1": 239, "symmetry": "Ag", "area_percent_of_strongest": 31, "kinetic_energy_and_motion": "S 72%, Cu 28%; stretches Cu–S"}, {"frequency_cm-1": 248, "symmetry": "B3g", "area_percent_of_strongest": 45, "kinetic_energy_and_motion": "S 91%"}, {"frequency_cm-1": 253, "symmetry": "B1g", "area_percent_of_strongest": 4, "kinetic_energy_and_motion": "S 90%; stretches Cu–S"}, {"frequency_cm-1": 271, "symmetry": "Ag", "area_percent_of_strongest": 81, "kinetic_energy_and_motion": "S 100%"}, {"frequency_cm-1": 293, "symmetry": "B3g", "area_percent_of_strongest": 22, "kinetic_energy_and_motion": "S 87%; stretches Cu–S"}, {"frequency_cm-1": 318, "symmetry": "Ag", "area_percent_of_strongest": 100, "kinetic_energy_and_motion": "S 99%"}, {"frequency_cm-1": 341, "symmetry": "B3g", "area_percent_of_strongest": 13, "kinetic_energy_and_motion": "S 99%"}], "optical_modes_by_where_symmetry_allows_them": {"Raman": "5Ag + 4B1g + B2g + 5B3g", "infrared": "6B1u + 6B2u + 4B3u", "neither Raman nor infrared": "2Au"}, "mean_electronic_permittivity": 9.35}, "structure": {"cell": {"a": 3.732, "b": 14.228, "c": 9.809}, "sites": [["Tl", "4c", 0, 0.2567, 0.25], ["Cu", "4c", 0, 0.5375, 0.25], ["Zr", "4a", 0, 0, 0], ["S", "4c", 0, 0.9394, 0.25], ["S", "8f", 0, 0.3787, 0.5519]], "relaxed_in": "r²SCAN", "starting_structure": "a calculated one from the Materials Project"}, "ground_state": {"method": "r²SCAN", "program": "dft", "energy_above_hull_meV_per_atom": 0, "magnetic_order": "none"}, "notes_on_the_results": {"notes": ["Its lines under 50 cm⁻¹ aren't counted among the strongest, in the shares or in the efficiencies. They lie close to the laser's own line, and their areas go nearly as the inverse square of an unsure frequency. As calculated, and in percent of the strongest line above 50 cm⁻¹, those areas are 32 at 30, 9 at 41 and 16 at 42 cm⁻¹.", "The line at 271 cm⁻¹ is 81% as strong as the strongest, so a small error could make them change places.", "In the vibration at 318 cm⁻¹, with the largest move of an atom taken as 0.1 Å, the first-order changes of length include +0.03 to +0.08 Å for Cu–S (2.28 to 2.33 Å long, and changing most at 2.28) and +0.02 to +0.06 Å for Zr–S (2.59 to 2.60 Å long).", "For the three strongest lines above 50 cm⁻¹, the sites with at least 15% of the kinetic energy are: S2 (82%) and S1 (17%) in the Ag line at 318 cm⁻¹; S2 (75%) and S1 (25%) in the Ag line at 271 cm⁻¹; Cu (69%) in the Ag line at 85 cm⁻¹. An element's sites are numbered in the structure's order.", "With a least direct gap of only 0.90 eV in r²SCAN, the Raman strengths are rough, and in our test a gap of 1.2 eV gave ZnO the wrong strongest line. They grow fast as a gap narrows, so any error in the gap shows in them, and a laser of 2.33 eV that is near the real gap, or above it, gives other strengths, by resonance.", "A separate calculation of its harmonic spectrum, by frozen waves, found no imaginary mode at its own wavevectors."]}, "run_times": {"this_property": ["r²SCAN DFPT Γ-point phonons, permittivity and Born charges with their ground state (12 atoms, 120 k-points, 810-point k-mesh for the density and further k-points of its own for the field's response): 2.5 min on 16 vCPUs (AMD EPYC).", "r²SCAN DFPT Raman tensors and χ⁽²⁾ with their ground state (12 atoms, 108 k-points, 845-point k-mesh for the density and further k-points of its own for the field's response): 19 min on 16 vCPUs (Intel Xeon).", "Together these used 5.8 vCPU-hours."]}}